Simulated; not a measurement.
{"material": "Zr in Ti", "family": "solutes and basal stacking faults in ruthenium and titanium", "design": {"metal": "Ti", "solute": "Zr"}, "subject": "A solute's effect on the basal stacking fault I₂ of an hcp metal", "method": "The DFT code: r²SCAN with PAW at 420 eV and Gaussian smearing of 0.2 eV, extrapolated to none. Periodic stacks of six basal layers of four atoms, with and without the intrinsic fault I₂, have their atoms relaxed in a fixed cell, on a mesh of 17×17×6 k-points in Ru and 15×15×6 in Ti. A solute's volume comes from the stress in a crystal of 96 atoms, which the learned potential PET-OMat (for Ru) or PET-MAD (for Ti) relaxes first. V, Cr, Mn, Fe and Co are given a starting spin. If that potential finds that a rattle lowers any stack with the solute, all four start from its rattled minima, on a coarser mesh.", "check_against_measurements": {"summary": "No measured slope was found for any hcp metal, so the checks are on others. Five solutes' slopes in Cu and Ag were off by 60% of their size, and the ratio between two pure fcc metals' faults by about 30%. A sixth slope, of Mg in Al (Kritzinger 1967), whose measured change is within its own error, was missed by 36 mJ/m² for each at.%. The one hcp metal with a measured fault, Co, came out with the wrong sign (−75 mJ/m², against 27, Korner 1983), and so isn't offered.", "properties": {"slope of the stacking-fault energy": {"bar": "unchecked", "least_change_taken_as_resolved": "20 mJ/m² per at.%"}}}, "limits": "All is at 0 K. The solute takes the place of a metal atom and lies at random, so it doesn't gather at the fault, and whether it would dissolve or precipitate isn't tested. Each solute has six images of itself two bond lengths away in its layer, with their spins parallel, and the slope is that between 0 and 4.2 at.%. A solute with spin starts from one state in each cell, and no lower one is sought.", "values": [{"property": "volume that one dissolved atom adds", "value": 6.159, "unit": "Å³"}, {"property": "stacking-fault energy of the pure metal", "value": 349.498, "unit": "mJ/m²"}, {"property": "slope of the stacking-fault energy", "value": -3.19, "unit": "mJ/m² per at.%"}], "report": "Ti is hcp here, with a = 2.935 Å, c = 4.637 Å and a bulk modulus of 118 GPa.\nIn the grain, Zr (in place of one Ti, 12 neighbours at 2.93–2.98 Å and the next at 4.09) changes the volume by +6.16 Å³, or +36% of one Ti atom's. The learned potential PET-MAD relaxed that cell, and r²SCAN's forces on it were too small to ask for a further step.\nAt 0 K, the intrinsic stacking fault of pure Ti costs 349.5 mJ/m². With Zr as a quarter of the first, second or third layer from the fault, it costs 309.1, 347.8 or 351.8. Their mean, 336.2, stands for a random solution of 4.2 at.%, at that solution's own volume, so each at.% changes the fault's energy by -3.19 mJ/m².", "cells": [{"cell": "clean grain", "k_mesh": [5, 5, 4], "energy_eV": -240419.26746947475, "stress_GPa": [[-0.0823, -0.0, 0.0], [-0.0, -0.0823, 0.0], [0.0, 0.0, -0.0944]], "total_site_moment_bohr_magnetons": 0.0, "start_made_by": "the ideal lattice", "start_angstrom": {"symbols": ["Ti", "Ti", "Ti", "Ti", "Ti", "Ti", "Ti", "Ti", "Ti", "Ti", "Ti", "Ti", "Ti", "Ti", "Ti", "Ti", "Ti", "Ti", "Ti", "Ti", "Ti", "Ti", "Ti", "Ti", "Ti", "Ti", "Ti", "Ti", "Ti", "Ti", "Ti", "Ti", "Ti", "Ti", "Ti", "Ti", "Ti", "Ti", "Ti", "Ti", "Ti", "Ti", "Ti", "Ti", "Ti", "Ti", "Ti", "Ti", "Ti", "Ti", "Ti", "Ti", "Ti", "Ti", "Ti", "Ti", "Ti", "Ti", "Ti", "Ti", "Ti", "Ti", "Ti", "Ti", "Ti", "Ti", "Ti", "Ti", "Ti", "Ti", "Ti", "Ti", "Ti", "Ti", "Ti", "Ti", "Ti", "Ti", "Ti", "Ti", "Ti", "Ti", "Ti", "Ti", "Ti", "Ti", "Ti", "Ti", "Ti", "Ti", "Ti", "Ti", "Ti", "Ti", "Ti", "Ti"], "cell": [[11.7404, 0.0, 0.0], [-5.8702, 10.167485, 0.0], [0.0, 0.0, 13.9107]], "positions": [[0.0, 0.0, 0.0], [0.0, 1.694581, 2.31845], [0.0, 0.0, 4.6369], [0.0, 1.694581, 6.95535], [0.0, 0.0, 9.2738], [0.0, 1.694581, 11.59225], [-1.46755, 2.541871, 0.0], [-1.46755, 4.236452, 2.31845], [-1.46755, 2.541871, 4.6369], [-1.46755, 4.236452, 6.95535], [-1.46755, 2.541871, 9.2738], [-1.46755, 4.236452, 11.59225], [-2.9351, 5.083742, 0.0], [-2.9351, 6.778323, 2.31845], [-2.9351, 5.083742, 4.6369], [-2.9351, 6.778323, 6.95535], [-2.9351, 5.083742, 9.2738], [-2.9351, 6.778323, 11.59225], [-4.40265, 7.625613, 0.0], [-4.40265, 9.320194, 2.31845], [-4.40265, 7.625613, 4.6369], [-4.40265, 9.320194, 6.95535], [-4.40265, 7.625613, 9.2738], [-4.40265, 9.320194, 11.59225], [2.9351, 0.0, 0.0], [2.9351, 1.694581, 2.31845], [2.9351, 0.0, 4.6369], [2.9351, 1.694581, 6.95535], [2.9351, 0.0, 9.2738], [2.9351, 1.694581, 11.59225], [1.46755, 2.541871, 0.0], [1.46755, 4.236452, 2.31845], [1.46755, 2.541871, 4.6369], [1.46755, 4.236452, 6.95535], [1.46755, 2.541871, 9.2738], [1.46755, 4.236452, 11.59225], [0.0, 5.083742, 0.0], [0.0, 6.778323, 2.31845], [0.0, 5.083742, 4.6369], [0.0, 6.778323, 6.95535], [0.0, 5.083742, 9.2738], [0.0, 6.778323, 11.59225], [-1.46755, 7.625613, 0.0], [-1.46755, 9.320194, 2.31845], [-1.46755, 7.625613, 4.6369], [-1.46755, 9.320194, 6.95535], [-1.46755, 7.625613, 9.2738], [-1.46755, 9.320194, 11.59225], [5.8702, 0.0, 0.0], [5.8702, 1.694581, 2.31845], [5.8702, 0.0, 4.6369], [5.8702, 1.694581, 6.95535], [5.8702, 0.0, 9.2738], [5.8702, 1.694581, 11.59225], [4.40265, 2.541871, 0.0], [4.40265, 4.236452, 2.31845], [4.40265, 2.541871, 4.6369], [4.40265, 4.236452, 6.95535], [4.40265, 2.541871, 9.2738], [4.40265, 4.236452, 11.59225], [2.9351, 5.083742, 0.0], [2.9351, 6.778323, 2.31845], [2.9351, 5.083742, 4.6369], [2.9351, 6.778323, 6.95535], [2.9351, 5.083742, 9.2738], [2.9351, 6.778323, 11.59225], [1.46755, 7.625613, 0.0], [1.46755, 9.320194, 2.31845], [1.46755, 7.625613, 4.6369], [1.46755, 9.320194, 6.95535], [1.46755, 7.625613, 9.2738], [1.46755, 9.320194, 11.59225], [8.8053, 0.0, 0.0], [8.8053, 1.694581, 2.31845], [8.8053, 0.0, 4.6369], [8.8053, 1.694581, 6.95535], [8.8053, 0.0, 9.2738], [8.8053, 1.694581, 11.59225], [7.33775, 2.541871, 0.0], [7.33775, 4.236452, 2.31845], [7.33775, 2.541871, 4.6369], [7.33775, 4.236452, 6.95535], [7.33775, 2.541871, 9.2738], [7.33775, 4.236452, 11.59225], [5.8702, 5.083742, 0.0], [5.8702, 6.778323, 2.31845], [5.8702, 5.083742, 4.6369], [5.8702, 6.778323, 6.95535], [5.8702, 5.083742, 9.2738], [5.8702, 6.778323, 11.59225], [4.40265, 7.625613, 0.0], [4.40265, 9.320194, 2.31845], [4.40265, 7.625613, 4.6369], [4.40265, 9.320194, 6.95535], [4.40265, 7.625613, 9.2738], [4.40265, 9.320194, 11.59225]]}, "relaxed_by_dft_angstrom": {"symbols": ["Ti", "Ti", "Ti", "Ti", "Ti", "Ti", "Ti", "Ti", "Ti", "Ti", "Ti", "Ti", "Ti", "Ti", "Ti", "Ti", "Ti", "Ti", "Ti", "Ti", "Ti", "Ti", "Ti", "Ti", "Ti", "Ti", "Ti", "Ti", "Ti", "Ti", "Ti", "Ti", "Ti", "Ti", "Ti", "Ti", "Ti", "Ti", "Ti", "Ti", "Ti", "Ti", "Ti", "Ti", "Ti", "Ti", "Ti", "Ti", "Ti", "Ti", "Ti", "Ti", "Ti", "Ti", "Ti", "Ti", "Ti", "Ti", "Ti", "Ti", "Ti", "Ti", "Ti", "Ti", "Ti", "Ti", "Ti", "Ti", "Ti", "Ti", "Ti", "Ti", "Ti", "Ti", "Ti", "Ti", "Ti", "Ti", "Ti", "Ti", "Ti", "Ti", "Ti", "Ti", "Ti", "Ti", "Ti", "Ti", "Ti", "Ti", "Ti", "Ti", "Ti", "Ti", "Ti", "Ti"], "cell": [[11.7404, 0.0, 0.0], [-5.8702, 10.167485, 0.0], [0.0, 0.0, 13.9107]], "positions": [[-0.0, -0.0, -0.0], [0.0, 1.694581, 2.31845], [-0.0, -0.0, 4.6369], [0.0, 1.694581, 6.95535], [-0.0, -0.0, 9.2738], [0.0, 1.694581, 11.59225], [-1.46755, 2.541871, -0.0], [-1.46755, 4.236452, 2.31845], [-1.46755, 2.541871, 4.6369], [-1.46755, 4.236452, 6.95535], [-1.46755, 2.541871, 9.2738], [-1.46755, 4.236452, 11.59225], [-2.9351, 5.083742, -0.0], [-2.9351, 6.778323, 2.31845], [-2.9351, 5.083742, 4.6369], [-2.9351, 6.778323, 6.95535], [-2.9351, 5.083742, 9.2738], [-2.9351, 6.778323, 11.59225], [-4.40265, 7.625613, -0.0], [-4.40265, 9.320194, 2.31845], [-4.40265, 7.625613, 4.6369], [-4.40265, 9.320194, 6.95535], [-4.40265, 7.625613, 9.2738], [-4.40265, 9.320194, 11.59225], [2.9351, -0.0, -0.0], [2.9351, 1.694581, 2.31845], [2.9351, -0.0, 4.6369], [2.9351, 1.694581, 6.95535], [2.9351, -0.0, 9.2738], [2.9351, 1.694581, 11.59225], [1.46755, 2.541871, -0.0], [1.46755, 4.236452, 2.31845], [1.46755, 2.541871, 4.6369], [1.46755, 4.236452, 6.95535], [1.46755, 2.541871, 9.2738], [1.46755, 4.236452, 11.59225], [-0.0, 5.083742, -0.0], [-0.0, 6.778323, 2.31845], [-0.0, 5.083742, 4.6369], [-0.0, 6.778323, 6.95535], [-0.0, 5.083742, 9.2738], [-0.0, 6.778323, 11.59225], [-1.46755, 7.625613, -0.0], [-1.46755, 9.320194, 2.31845], [-1.46755, 7.625613, 4.6369], [-1.46755, 9.320194, 6.95535], [-1.46755, 7.625613, 9.2738], [-1.46755, 9.320194, 11.59225], [5.8702, -0.0, -0.0], [5.8702, 1.694581, 2.31845], [5.8702, -0.0, 4.6369], [5.8702, 1.694581, 6.95535], [5.8702, -0.0, 9.2738], [5.8702, 1.694581, 11.59225], [4.40265, 2.541871, -0.0], [4.40265, 4.236452, 2.31845], [4.40265, 2.541871, 4.6369], [4.40265, 4.236452, 6.95535], [4.40265, 2.541871, 9.2738], [4.40265, 4.236452, 11.59225], [2.9351, 5.083742, -0.0], [2.9351, 6.778323, 2.31845], [2.9351, 5.083742, 4.6369], [2.9351, 6.778323, 6.95535], [2.9351, 5.083742, 9.2738], [2.9351, 6.778323, 11.59225], [1.46755, 7.625613, -0.0], [1.46755, 9.320194, 2.31845], [1.46755, 7.625613, 4.6369], [1.46755, 9.320194, 6.95535], [1.46755, 7.625613, 9.2738], [1.46755, 9.320194, 11.59225], [8.8053, -0.0, -0.0], [8.8053, 1.694581, 2.31845], [8.8053, -0.0, 4.6369], [8.8053, 1.694581, 6.95535], [8.8053, -0.0, 9.2738], [8.8053, 1.694581, 11.59225], [7.33775, 2.541871, -0.0], [7.33775, 4.236452, 2.31845], [7.33775, 2.541871, 4.6369], [7.33775, 4.236452, 6.95535], [7.33775, 2.541871, 9.2738], [7.33775, 4.236452, 11.59225], [5.8702, 5.083742, -0.0], [5.8702, 6.778323, 2.31845], [5.8702, 5.083742, 4.6369], [5.8702, 6.778323, 6.95535], [5.8702, 5.083742, 9.2738], [5.8702, 6.778323, 11.59225], [4.40265, 7.625613, -0.0], [4.40265, 9.320194, 2.31845], [4.40265, 7.625613, 4.6369], [4.40265, 9.320194, 6.95535], [4.40265, 7.625613, 9.2738], [4.40265, 9.320194, 11.59225]]}}, {"cell": "grain with one Zr", "site": "in place of one Ti, 12 neighbours at 2.93–2.98 Å and the next at 4.09", "energy_from_the_grain_eV": 0.0, "k_mesh": [5, 5, 4], "energy_eV": -242109.66478913027, "stress_GPa": [[-0.5246, -0.0, -0.0], [-0.0, -0.5246, -0.0], [-0.0, -0.0, -0.5173]], "total_site_moment_bohr_magnetons": 0.0, "start_made_by": "relaxation in the learned potential PET-MAD", "start_angstrom": {"symbols": ["Zr", "Ti", "Ti", "Ti", "Ti", "Ti", "Ti", "Ti", "Ti", "Ti", "Ti", "Ti", "Ti", "Ti", "Ti", "Ti", "Ti", "Ti", "Ti", "Ti", "Ti", "Ti", "Ti", "Ti", "Ti", "Ti", "Ti", "Ti", "Ti", "Ti", "Ti", "Ti", "Ti", "Ti", "Ti", "Ti", "Ti", "Ti", "Ti", "Ti", "Ti", "Ti", "Ti", "Ti", "Ti", "Ti", "Ti", "Ti", "Ti", "Ti", "Ti", "Ti", "Ti", "Ti", "Ti", "Ti", "Ti", "Ti", "Ti", "Ti", "Ti", "Ti", "Ti", "Ti", "Ti", "Ti", "Ti", "Ti", "Ti", "Ti", "Ti", "Ti", "Ti", "Ti", "Ti", "Ti", "Ti", "Ti", "Ti", "Ti", "Ti", "Ti", "Ti", "Ti", "Ti", "Ti", "Ti", "Ti", "Ti", "Ti", "Ti", "Ti", "Ti", "Ti", "Ti", "Ti"], "cell": [[11.7404, 0.0, 0.0], [-5.8702, 10.167485, 0.0], [0.0, 0.0, 13.9107]], "positions": [[0.000944, 0.003896, 0.004883], [0.000944, 1.747619, 2.361931], [0.000944, 0.003896, 4.641322], [0.000944, 1.691402, 6.960233], [0.000944, 0.003896, 9.279144], [0.000944, 1.747619, 11.558536], [-1.477931, 2.593615, 0.004883], [-1.473424, 4.246526, 2.331368], [-1.472019, 2.54788, 4.651905], [-1.462908, 4.242518, 6.960233], [-1.472019, 2.54788, 9.268561], [-1.473424, 4.246526, 11.589098], [-2.930022, 5.090025, 0.004883], [-2.932215, 6.773226, 2.331368], [-2.935969, 5.086592, 4.648325], [-2.930428, 6.784337, 6.960233], [-2.935969, 5.086592, 9.272141], [-2.932215, 6.773226, 11.589098], [-4.365931, 7.595779, 0.004883], [-4.359147, 9.29952, 2.361931], [-4.402583, 7.623766, 4.651905], [-4.407833, 9.327628, 6.960233], [-4.402583, 7.623766, 9.268561], [-4.359147, 9.29952, 11.558536], [2.983144, -0.01022, 0.004883], [2.919033, 1.688656, 2.319113], [2.94058, 0.007528, 4.651905], [2.943188, 1.702602, 6.960233], [2.94058, 0.007528, 9.268561], [2.919033, 1.688656, 11.601354], [1.479819, 2.593615, 0.004883], [1.475312, 4.246526, 2.331368], [1.473907, 2.54788, 4.651905], [1.464796, 4.242518, 6.960233], [1.473907, 2.54788, 9.268561], [1.475312, 4.246526, 11.589098], [0.000944, 5.093583, 0.004883], [0.000944, 6.782219, 2.329189], [0.000944, 5.085803, 4.64244], [0.000944, 6.782219, 6.960233], [0.000944, 5.085803, 9.278027], [0.000944, 6.782219, 11.591277], [-1.461458, 7.626537, 0.004883], [-1.457847, 9.326907, 2.331368], [-1.468196, 7.630428, 4.64244], [-1.466576, 9.319804, 6.960233], [-1.468196, 7.630428, 9.278027], [-1.457847, 9.326907, 11.589098], [5.871144, -0.000877, 0.004883], [5.871144, 1.696896, 2.32189], [5.871144, 0.005989, 4.648325], [5.871144, 1.700183, 6.960233], [5.871144, 0.005989, 9.272141], [5.871144, 1.696896, 11.598576], [4.407469, 2.548005, 0.004883], [4.402225, 4.241139, 2.32189], [4.404036, 2.546023, 4.636848], [4.405072, 4.239495, 6.960233], [4.404036, 2.546023, 9.283618], [4.402225, 4.241139, 11.598576], [2.93191, 5.090025, 0.004883], [2.934103, 6.773226, 2.331368], [2.937857, 5.086592, 4.648325], [2.932316, 6.784337, 6.960233], [2.937857, 5.086592, 9.272141], [2.934103, 6.773226, 11.589098], [1.463346, 7.626537, 0.004883], [1.459735, 9.326907, 2.331368], [1.470084, 7.630428, 4.64244], [1.468464, 9.319804, 6.960233], [1.470084, 7.630428, 9.278027], [1.459735, 9.326907, 11.589098], [8.759144, -0.01022, 0.004883], [8.823255, 1.688656, 2.319113], [8.801708, 0.007528, 4.651905], [8.7991, 1.702602, 6.960233], [8.801708, 0.007528, 9.268561], [8.823255, 1.688656, 11.601354], [7.334819, 2.548005, 0.004883], [7.340063, 4.241139, 2.32189], [7.338252, 2.546023, 4.636848], [7.337216, 4.239495, 6.960233], [7.338252, 2.546023, 9.283618], [7.340063, 4.241139, 11.598576], [5.871144, 5.083164, 0.004883], [5.871144, 6.801862, 2.319113], [5.871144, 5.087128, 4.636848], [5.871144, 6.77397, 6.960233], [5.871144, 5.087128, 9.283618], [5.871144, 6.801862, 11.601354], [4.367819, 7.595779, 0.004883], [4.361035, 9.29952, 2.361931], [4.404471, 7.623766, 4.651905], [4.409721, 9.327628, 6.960233], [4.404471, 7.623766, 9.268561], [4.361035, 9.29952, 11.558536]]}, "relaxed_by_dft_angstrom": {"symbols": ["Zr", "Ti", "Ti", "Ti", "Ti", "Ti", "Ti", "Ti", "Ti", "Ti", "Ti", "Ti", "Ti", "Ti", "Ti", "Ti", "Ti", "Ti", "Ti", "Ti", "Ti", "Ti", "Ti", "Ti", "Ti", "Ti", "Ti", "Ti", "Ti", "Ti", "Ti", "Ti", "Ti", "Ti", "Ti", "Ti", "Ti", "Ti", "Ti", "Ti", "Ti", "Ti", "Ti", "Ti", "Ti", "Ti", "Ti", "Ti", "Ti", "Ti", "Ti", "Ti", "Ti", "Ti", "Ti", "Ti", "Ti", "Ti", "Ti", "Ti", "Ti", "Ti", "Ti", "Ti", "Ti", "Ti", "Ti", "Ti", "Ti", "Ti", "Ti", "Ti", "Ti", "Ti", "Ti", "Ti", "Ti", "Ti", "Ti", "Ti", "Ti", "Ti", "Ti", "Ti", "Ti", "Ti", "Ti", "Ti", "Ti", "Ti", "Ti", "Ti", "Ti", "Ti", "Ti", "Ti"], "cell": [[11.7404, 0.0, 0.0], [-5.8702, 10.167485, 0.0], [0.0, 0.0, 13.9107]], "positions": [[0.000944, 0.003896, 0.004883], [0.000944, 1.747619, 2.361931], [0.000944, 0.003896, 4.641322], [0.000944, 1.691402, 6.960233], [0.000944, 0.003896, 9.279144], [0.000944, 1.747619, 11.558536], [-1.477931, 2.593615, 0.004883], [-1.473424, 4.246526, 2.331368], [-1.472019, 2.54788, 4.651905], [-1.462908, 4.242518, 6.960233], [-1.472019, 2.54788, 9.268561], [-1.473424, 4.246526, 11.589098], [-2.930022, 5.090025, 0.004883], [-2.932215, 6.773226, 2.331368], [-2.935969, 5.086592, 4.648325], [-2.930428, 6.784337, 6.960233], [-2.935969, 5.086592, 9.272141], [-2.932215, 6.773226, 11.589098], [-4.365931, 7.595779, 0.004883], [-4.359147, 9.29952, 2.361931], [-4.402583, 7.623766, 4.651905], [-4.407833, 9.327628, 6.960233], [-4.402583, 7.623766, 9.268561], [-4.359147, 9.29952, 11.558536], [2.983144, -0.01022, 0.004883], [2.919033, 1.688656, 2.319113], [2.94058, 0.007528, 4.651905], [2.943188, 1.702602, 6.960233], [2.94058, 0.007528, 9.268561], [2.919033, 1.688656, 11.601354], [1.479819, 2.593615, 0.004883], [1.475312, 4.246526, 2.331368], [1.473907, 2.54788, 4.651905], [1.464796, 4.242518, 6.960233], [1.473907, 2.54788, 9.268561], [1.475312, 4.246526, 11.589098], [0.000944, 5.093583, 0.004883], [0.000944, 6.78222, 2.329189], [0.000944, 5.085803, 4.64244], [0.000944, 6.78222, 6.960233], [0.000944, 5.085803, 9.278027], [0.000944, 6.78222, 11.591277], [-1.461458, 7.626538, 0.004883], [-1.457847, 9.326907, 2.331368], [-1.468196, 7.630428, 4.64244], [-1.466576, 9.319804, 6.960233], [-1.468196, 7.630428, 9.278027], [-1.457847, 9.326907, 11.589098], [5.871144, -0.000877, 0.004883], [5.871144, 1.696896, 2.32189], [5.871144, 0.005989, 4.648325], [5.871144, 1.700183, 6.960233], [5.871144, 0.005989, 9.272141], [5.871144, 1.696896, 11.598576], [4.407469, 2.548005, 0.004883], [4.402225, 4.241139, 2.32189], [4.404036, 2.546023, 4.636848], [4.405072, 4.239495, 6.960233], [4.404036, 2.546023, 9.283618], [4.402225, 4.241139, 11.598576], [2.93191, 5.090025, 0.004883], [2.934103, 6.773226, 2.331368], [2.937857, 5.086592, 4.648325], [2.932316, 6.784337, 6.960233], [2.937857, 5.086592, 9.272141], [2.934103, 6.773226, 11.589098], [1.463346, 7.626538, 0.004883], [1.459735, 9.326907, 2.331368], [1.470084, 7.630428, 4.64244], [1.468464, 9.319804, 6.960233], [1.470084, 7.630428, 9.278027], [1.459735, 9.326907, 11.589098], [8.759144, -0.01022, 0.004883], [8.823255, 1.688656, 2.319113], [8.801708, 0.007528, 4.651905], [8.7991, 1.702602, 6.960233], [8.801708, 0.007528, 9.268561], [8.823255, 1.688656, 11.601354], [7.334819, 2.548005, 0.004883], [7.340063, 4.241139, 2.32189], [7.338252, 2.546023, 4.636848], [7.337216, 4.239495, 6.960233], [7.338252, 2.546023, 9.283618], [7.340063, 4.241139, 11.598576], [5.871144, 5.083164, 0.004883], [5.871144, 6.801862, 2.319113], [5.871144, 5.087128, 4.636848], [5.871144, 6.77397, 6.960233], [5.871144, 5.087128, 9.283618], [5.871144, 6.801862, 11.601354], [4.367819, 7.595779, 0.004883], [4.361035, 9.29952, 2.361931], [4.404471, 7.623766, 4.651905], [4.409721, 9.327628, 6.960233], [4.404471, 7.623766, 9.268561], [4.361035, 9.29952, 11.558536]]}}, {"cell": "close-packed stack, pure, with no fault", "k_mesh": [15, 15, 6], "energy_eV": -60104.81700104462, "stress_GPa": [[-0.0911, -0.0, 0.0], [-0.0, -0.0911, 0.0], [0.0, 0.0, -0.0926]], "total_site_moment_bohr_magnetons": 0.0, "start_made_by": "the ideal lattice", "start_angstrom": {"symbols": ["Ti", "Ti", "Ti", "Ti", "Ti", "Ti", "Ti", "Ti", "Ti", "Ti", "Ti", "Ti", "Ti", "Ti", "Ti", "Ti", "Ti", "Ti", "Ti", "Ti", "Ti", "Ti", "Ti", "Ti"], "cell": [[5.87, 0.0, 0.0], [2.935, 5.083569, 0.0], [0.0, 0.0, 13.911]], "positions": [[0.0, 0.0, 0.0], [7.3375, 4.236308, 2.3185], [1.4675, 2.541785, 0.0], [5.87, 1.694523, 2.3185], [2.935, 0.0, 0.0], [4.4025, 4.236308, 2.3185], [4.4025, 2.541785, 0.0], [2.935, 1.694523, 2.3185], [0.0, 0.0, 4.637], [7.3375, 4.236308, 6.9555], [1.4675, 2.541785, 4.637], [5.87, 1.694523, 6.9555], [2.935, 0.0, 4.637], [4.4025, 4.236308, 6.9555], [4.4025, 2.541785, 4.637], [2.935, 1.694523, 6.9555], [0.0, 0.0, 9.274], [7.3375, 4.236308, 11.5925], [1.4675, 2.541785, 9.274], [5.87, 1.694523, 11.5925], [2.935, 0.0, 9.274], [4.4025, 4.236308, 11.5925], [4.4025, 2.541785, 9.274], [2.935, 1.694523, 11.5925]]}, "relaxed_by_dft_angstrom": {"symbols": ["Ti", "Ti", "Ti", "Ti", "Ti", "Ti", "Ti", "Ti", "Ti", "Ti", "Ti", "Ti", "Ti", "Ti", "Ti", "Ti", "Ti", "Ti", "Ti", "Ti", "Ti", "Ti", "Ti", "Ti"], "cell": [[5.87, 0.0, 0.0], [2.935, 5.083569, 0.0], [0.0, 0.0, 13.911]], "positions": [[-0.0, 0.0, 0.0], [7.3375, 4.236308, 2.3185], [1.4675, 2.541785, 0.0], [5.87, 1.694523, 2.3185], [2.935, 0.0, 0.0], [4.4025, 4.236308, 2.3185], [4.4025, 2.541785, 0.0], [2.935, 1.694523, 2.3185], [-0.0, 0.0, 4.637], [7.3375, 4.236308, 6.9555], [1.4675, 2.541785, 4.637], [5.87, 1.694523, 6.9555], [2.935, 0.0, 4.637], [4.4025, 4.236308, 6.9555], [4.4025, 2.541785, 4.637], [2.935, 1.694523, 6.9555], [-0.0, 0.0, 9.274], [7.3375, 4.236308, 11.5925], [1.4675, 2.541785, 9.274], [5.87, 1.694523, 11.5925], [2.935, 0.0, 9.274], [4.4025, 4.236308, 11.5925], [4.4025, 2.541785, 9.274], [2.935, 1.694523, 11.5925]]}}, {"cell": "close-packed stack, pure, with a fault", "k_mesh": [15, 15, 6], "energy_eV": -60104.166062664975, "stress_GPa": [[0.0061, 0.0, -0.0003], [0.0, 0.0061, 0.0002], [-0.0003, 0.0002, -1.2946]], "total_site_moment_bohr_magnetons": 0.0, "start_made_by": "the ideal lattice", "start_angstrom": {"symbols": ["Ti", "Ti", "Ti", "Ti", "Ti", "Ti", "Ti", "Ti", "Ti", "Ti", "Ti", "Ti", "Ti", "Ti", "Ti", "Ti", "Ti", "Ti", "Ti", "Ti", "Ti", "Ti", "Ti", "Ti"], "cell": [[5.87, 0.0, 0.0], [2.935, 5.083569, 0.0], [-1.4675, 0.847262, 13.911]], "positions": [[0.0, 0.0, 0.0], [7.3375, 4.236308, 2.3185], [1.4675, 2.541785, 0.0], [5.87, 1.694523, 2.3185], [2.935, 0.0, 0.0], [4.4025, 4.236308, 2.3185], [4.4025, 2.541785, 0.0], [2.935, 1.694523, 2.3185], [2.935, 5.083569, 4.637], [1.4675, 4.236308, 6.9555], [1.4675, 2.541785, 4.637], [-0.0, 1.694523, 6.9555], [5.87, 5.083569, 4.637], [4.4025, 4.236308, 6.9555], [4.4025, 2.541785, 4.637], [2.935, 1.694523, 6.9555], [2.935, 5.083569, 9.274], [1.4675, 4.236308, 11.5925], [1.4675, 2.541785, 9.274], [-0.0, 1.694523, 11.5925], [5.87, 5.083569, 9.274], [4.4025, 4.236308, 11.5925], [4.4025, 2.541785, 9.274], [2.935, 1.694523, 11.5925]]}, "relaxed_by_dft_angstrom": {"symbols": ["Ti", "Ti", "Ti", "Ti", "Ti", "Ti", "Ti", "Ti", "Ti", "Ti", "Ti", "Ti", "Ti", "Ti", "Ti", "Ti", "Ti", "Ti", "Ti", "Ti", "Ti", "Ti", "Ti", "Ti"], "cell": [[5.87, 0.0, 0.0], [2.935, 5.083569, 0.0], [-1.4675, 0.847262, 13.911]], "positions": [[0.000113, -6.5e-05, 0.008602], [7.337815, 4.236126, 2.331054], [1.467613, 2.541719, 0.008602], [5.870315, 1.694342, 2.331054], [2.935113, -6.5e-05, 0.008602], [4.402815, 4.236126, 2.331054], [4.402613, 2.541719, 0.008602], [2.935315, 1.694342, 2.331054], [2.935317, 5.083386, 4.650367], [1.467183, 4.236491, 6.942133], [1.467817, 2.541601, 4.650367], [-0.000317, 1.694707, 6.942133], [5.870317, 5.083386, 4.650367], [4.402183, 4.236491, 6.942133], [4.402817, 2.541601, 4.650367], [2.934683, 1.694707, 6.942133], [2.934685, 5.083751, 9.261446], [1.467387, 4.236373, 11.583898], [1.467185, 2.541966, 9.261446], [-0.000113, 1.694589, 11.583898], [5.869685, 5.083751, 9.261446], [4.402387, 4.236373, 11.583898], [4.402185, 2.541966, 9.261446], [2.934887, 1.694589, 11.583898]]}}, {"cell": "close-packed stack, one Zr, with no fault", "k_mesh": [15, 15, 6], "energy_eV": -61795.19407431672, "stress_GPa": [[-0.0449, -0.0, 0.0], [-0.0, -0.0449, 0.0], [0.0, 0.0, -0.1002]], "total_site_moment_bohr_magnetons": 0.0, "start_made_by": "the ideal lattice", "start_angstrom": {"symbols": ["Zr", "Ti", "Ti", "Ti", "Ti", "Ti", "Ti", "Ti", "Ti", "Ti", "Ti", "Ti", "Ti", "Ti", "Ti", "Ti", "Ti", "Ti", "Ti", "Ti", "Ti", "Ti", "Ti", "Ti"], "cell": [[5.9, 0.0, 0.0], [2.95, 5.10955, 0.0], [0.0, 0.0, 13.98]], "positions": [[0.0, 0.0, 0.0], [7.375, 4.257958, 2.33], [1.475, 2.554775, 0.0], [5.9, 1.703183, 2.33], [2.95, 0.0, 0.0], [4.425, 4.257958, 2.33], [4.425, 2.554775, 0.0], [2.95, 1.703183, 2.33], [0.0, 0.0, 4.66], [7.375, 4.257958, 6.99], [1.475, 2.554775, 4.66], [5.9, 1.703183, 6.99], [2.95, 0.0, 4.66], [4.425, 4.257958, 6.99], [4.425, 2.554775, 4.66], [2.95, 1.703183, 6.99], [0.0, 0.0, 9.32], [7.375, 4.257958, 11.65], [1.475, 2.554775, 9.32], [5.9, 1.703183, 11.65], [2.95, 0.0, 9.32], [4.425, 4.257958, 11.65], [4.425, 2.554775, 9.32], [2.95, 1.703183, 11.65]]}, "relaxed_by_dft_angstrom": {"symbols": ["Zr", "Ti", "Ti", "Ti", "Ti", "Ti", "Ti", "Ti", "Ti", "Ti", "Ti", "Ti", "Ti", "Ti", "Ti", "Ti", "Ti", "Ti", "Ti", "Ti", "Ti", "Ti", "Ti", "Ti"], "cell": [[5.9, 0.0, 0.0], [2.95, 5.10955, 0.0], [0.0, 0.0, 13.98]], "positions": [[-0.0, -0.0, -0.0], [7.354717, 4.246248, 2.391147], [1.452356, 2.567848, -0.0], [5.9, 1.726604, 2.391147], [2.95, -0.026147, -0.0], [4.445283, 4.246248, 2.391147], [4.447644, 2.567848, -0.0], [2.95, 1.703183, 2.333597], [-0.0, -0.0, 4.68459], [7.376251, 4.258681, 6.99], [1.481264, 2.551158, 4.676346], [5.9, 1.701738, 6.99], [2.95, 0.007233, 4.676346], [4.423749, 4.258681, 6.99], [4.418736, 2.551158, 4.676346], [2.95, 1.703183, 6.99], [-0.0, -0.0, 9.29541], [7.354717, 4.246248, 11.588853], [1.481264, 2.551158, 9.303654], [5.9, 1.726604, 11.588853], [2.95, 0.007233, 9.303654], [4.445283, 4.246248, 11.588853], [4.418736, 2.551158, 9.303654], [2.95, 1.703183, 11.646403]]}}, {"cell": "close-packed stack, one Zr in layer 1 from a fault", "k_mesh": [15, 15, 6], "energy_eV": -61794.61248884541, "stress_GPa": [[0.0851, 0.0004, -0.0013], [0.0004, 0.0856, 0.0008], [-0.0013, 0.0008, -1.0564]], "total_site_moment_bohr_magnetons": 0.0, "start_made_by": "the ideal lattice", "start_angstrom": {"symbols": ["Zr", "Ti", "Ti", "Ti", "Ti", "Ti", "Ti", "Ti", "Ti", "Ti", "Ti", "Ti", "Ti", "Ti", "Ti", "Ti", "Ti", "Ti", "Ti", "Ti", "Ti", "Ti", "Ti", "Ti"], "cell": [[5.9, 0.0, 0.0], [2.95, 5.10955, 0.0], [-1.475, 0.851592, 13.98]], "positions": [[0.0, 0.0, 0.0], [7.375, 4.257958, 2.33], [1.475, 2.554775, 0.0], [5.9, 1.703183, 2.33], [2.95, 0.0, 0.0], [4.425, 4.257958, 2.33], [4.425, 2.554775, 0.0], [2.95, 1.703183, 2.33], [2.95, 5.10955, 4.66], [1.475, 4.257958, 6.99], [1.475, 2.554775, 4.66], [-0.0, 1.703183, 6.99], [5.9, 5.10955, 4.66], [4.425, 4.257958, 6.99], [4.425, 2.554775, 4.66], [2.95, 1.703183, 6.99], [2.95, 5.10955, 9.32], [1.475, 4.257958, 11.65], [1.475, 2.554775, 9.32], [-0.0, 1.703183, 11.65], [5.9, 5.10955, 9.32], [4.425, 4.257958, 11.65], [4.425, 2.554775, 9.32], [2.95, 1.703183, 11.65]]}, "relaxed_by_dft_angstrom": {"symbols": ["Zr", "Ti", "Ti", "Ti", "Ti", "Ti", "Ti", "Ti", "Ti", "Ti", "Ti", "Ti", "Ti", "Ti", "Ti", "Ti", "Ti", "Ti", "Ti", "Ti", "Ti", "Ti", "Ti", "Ti"], "cell": [[5.9, 0.0, 0.0], [2.95, 5.10955, 0.0], [-1.475, 0.851592, 13.98]], "positions": [[-0.000231, 0.000133, 0.007072], [7.352465, 4.24479, 2.397093], [1.478982, 2.552476, 0.006567], [5.900136, 1.729283, 2.397093], [2.949809, 0.004191, 0.008558], [4.447381, 4.245037, 2.400243], [4.421275, 2.552844, 0.008558], [2.94975, 1.703327, 2.332294], [2.950662, 5.109168, 4.696758], [1.474653, 4.261267, 6.975798], [1.479511, 2.55217, 4.681029], [-0.003039, 1.701829, 6.975798], [5.899436, 5.114462, 4.68649], [4.425258, 4.257809, 6.991784], [4.420464, 2.552807, 4.68649], [2.952756, 1.701592, 6.96797], [2.956377, 5.105868, 9.303269], [1.475083, 4.226717, 11.581225], [1.474248, 2.555209, 9.267103], [0.027097, 1.718732, 11.581225], [5.893653, 5.105381, 9.300275], [4.42554, 4.257646, 11.668618], [4.425436, 2.562356, 9.300275], [2.923297, 1.7186, 11.578415]]}}, {"cell": "close-packed stack, one Zr in layer 2 from a fault", "k_mesh": [15, 15, 6], "energy_eV": -61794.53971053469, "stress_GPa": [[0.0763, 0.0004, 0.0006], [0.0004, 0.0767, -0.0003], [0.0006, -0.0003, -1.2951]], "total_site_moment_bohr_magnetons": 0.0, "start_made_by": "the ideal lattice", "start_angstrom": {"symbols": ["Ti", "Zr", "Ti", "Ti", "Ti", "Ti", "Ti", "Ti", "Ti", "Ti", "Ti", "Ti", "Ti", "Ti", "Ti", "Ti", "Ti", "Ti", "Ti", "Ti", "Ti", "Ti", "Ti", "Ti"], "cell": [[5.9, 0.0, 0.0], [2.95, 5.10955, 0.0], [-1.475, 0.851592, 13.98]], "positions": [[0.0, 0.0, 0.0], [7.375, 4.257958, 2.33], [1.475, 2.554775, 0.0], [5.9, 1.703183, 2.33], [2.95, 0.0, 0.0], [4.425, 4.257958, 2.33], [4.425, 2.554775, 0.0], [2.95, 1.703183, 2.33], [2.95, 5.10955, 4.66], [1.475, 4.257958, 6.99], [1.475, 2.554775, 4.66], [-0.0, 1.703183, 6.99], [5.9, 5.10955, 4.66], [4.425, 4.257958, 6.99], [4.425, 2.554775, 4.66], [2.95, 1.703183, 6.99], [2.95, 5.10955, 9.32], [1.475, 4.257958, 11.65], [1.475, 2.554775, 9.32], [-0.0, 1.703183, 11.65], [5.9, 5.10955, 9.32], [4.425, 4.257958, 11.65], [4.425, 2.554775, 9.32], [2.95, 1.703183, 11.65]]}, "relaxed_by_dft_angstrom": {"symbols": ["Ti", "Zr", "Ti", "Ti", "Ti", "Ti", "Ti", "Ti", "Ti", "Ti", "Ti", "Ti", "Ti", "Ti", "Ti", "Ti", "Ti", "Ti", "Ti", "Ti", "Ti", "Ti", "Ti", "Ti"], "cell": [[5.9, 0.0, 0.0], [2.95, 5.10955, 0.0], [-1.475, 0.851592, 13.98]], "positions": [[0.028662, 0.016756, -0.060338], [7.374909, 4.258011, 2.336982], [1.474819, 2.521575, -0.060338], [5.929021, 1.686428, 2.339366], [2.92107, 0.016703, -0.060353], [4.424721, 4.291289, 2.340547], [4.425196, 2.554661, 0.029295], [2.920995, 1.68676, 2.340547], [2.970003, 5.121031, 4.731074], [1.473202, 4.258996, 7.002005], [1.475058, 2.531711, 4.731074], [-0.006579, 1.706982, 6.990364], [5.879998, 5.121098, 4.731895], [4.426709, 4.251354, 6.995689], [4.424968, 2.554793, 4.680805], [2.956574, 1.705005, 6.995689], [2.949566, 5.10424, 9.305196], [1.48696, 4.251053, 11.638485], [1.479381, 2.557806, 9.305196], [0.000934, 1.702644, 11.588966], [5.90026, 5.1094, 9.319945], [4.413322, 4.251848, 11.636663], [4.4208, 2.5572, 9.304585], [2.949453, 1.716352, 11.636663]]}}, {"cell": "close-packed stack, one Zr in layer 3 from a fault", "k_mesh": [15, 15, 6], "energy_eV": -61794.53222295002, "stress_GPa": [[0.1, -0.0002, 0.0005], [-0.0002, 0.0998, -0.0003], [0.0005, -0.0003, -1.3445]], "total_site_moment_bohr_magnetons": 0.0, "start_made_by": "the ideal lattice", "start_angstrom": {"symbols": ["Ti", "Ti", "Ti", "Ti", "Ti", "Ti", "Ti", "Ti", "Zr", "Ti", "Ti", "Ti", "Ti", "Ti", "Ti", "Ti", "Ti", "Ti", "Ti", "Ti", "Ti", "Ti", "Ti", "Ti"], "cell": [[5.9, 0.0, 0.0], [2.95, 5.10955, 0.0], [-1.475, 0.851592, 13.98]], "positions": [[0.0, 0.0, 0.0], [7.375, 4.257958, 2.33], [1.475, 2.554775, 0.0], [5.9, 1.703183, 2.33], [2.95, 0.0, 0.0], [4.425, 4.257958, 2.33], [4.425, 2.554775, 0.0], [2.95, 1.703183, 2.33], [2.95, 5.10955, 4.66], [1.475, 4.257958, 6.99], [1.475, 2.554775, 4.66], [-0.0, 1.703183, 6.99], [5.9, 5.10955, 4.66], [4.425, 4.257958, 6.99], [4.425, 2.554775, 4.66], [2.95, 1.703183, 6.99], [2.95, 5.10955, 9.32], [1.475, 4.257958, 11.65], [1.475, 2.554775, 9.32], [-0.0, 1.703183, 11.65], [5.9, 5.10955, 9.32], [4.425, 4.257958, 11.65], [4.425, 2.554775, 9.32], [2.95, 1.703183, 11.65]]}, "relaxed_by_dft_angstrom": {"symbols": ["Ti", "Ti", "Ti", "Ti", "Ti", "Ti", "Ti", "Ti", "Zr", "Ti", "Ti", "Ti", "Ti", "Ti", "Ti", "Ti", "Ti", "Ti", "Ti", "Ti", "Ti", "Ti", "Ti", "Ti"], "cell": [[5.9, 0.0, 0.0], [2.95, 5.10955, 0.0], [-1.475, 0.851592, 13.98]], "positions": [[0.000949, -0.000548, -0.017628], [7.351804, 4.244559, 2.282946], [1.480148, 2.551803, -0.006785], [5.900006, 1.729971, 2.282946], [2.949045, 0.005438, -0.006009], [4.448454, 4.244417, 2.283568], [4.419812, 2.552883, -0.006009], [2.950254, 1.703036, 2.335493], [2.949867, 5.109627, 4.670945], [1.45346, 4.245789, 7.037148], [1.453466, 2.567208, 4.67652], [-0.000231, 1.727922, 7.037148], [5.900152, 5.084749, 4.676624], [4.44634, 4.245638, 7.037375], [4.446555, 2.567044, 4.676624], [2.950152, 1.703096, 6.977433], [2.951388, 5.108749, 9.331006], [1.476318, 4.257617, 11.640089], [1.482092, 2.550681, 9.322444], [0.000955, 1.702213, 11.640089], [5.898539, 5.117125, 9.323169], [4.423723, 4.258696, 11.644883], [4.41771, 2.552253, 9.323169], [2.949045, 1.703735, 11.636812]]}}], "run_times": ["r²SCAN lattice constants in the DFT code (2 atoms): 86 s on 16 vCPUs (Intel Xeon).", "r²SCAN equation of state in the DFT code (2 atoms): 23 s on 16 vCPUs (Intel Xeon).", "vibrations with the learned potential PET-MAD (96 atoms): 45 s on 16 vCPUs (AMD EPYC).", "search for sites, and vibrations, with the learned potential PET-MAD (96 atoms): 143 s on 16 vCPUs (AMD EPYC).", "r²SCAN relaxation, 4 runs (24 to 96 atoms): 23 to 238 s each on 16 vCPUs (AMD EPYC).", "r²SCAN relaxation, 4 runs (24 atoms): 325 to 672 s each on 60 vCPUs (AMD EPYC).", "search for states of lower symmetry with the learned potential PET-MAD (24 atoms): 19 s on 16 vCPUs (AMD EPYC)."]}